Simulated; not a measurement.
{"formula": "TiSb2", "space_group": "C2/m", "property": "Mössbauer parameters", "of": {"nucleus": "121Sb"}, "method": {"name": "r²SCAN", "program": "dft", "known_error": "In our tests its isomer shifts missed 16 measured ones by 0.5 mm/s on average, and its quadrupole couplings missed 83 measured ones of various elements, three of them Sb's, by 10% in the median."}, "notes": ["The parameters are for atoms at rest. Velocities are for the γ ray of 37.13 keV. The coupling is eQVzz, for the ground level's tabulated quadrupole moment Q of −543 mb (Stone, IAEA, INDC(NDS)-0833, 2021). A site's number counts its element's sites in the structure's order.", "The isomer shift is against InSb, from the density at the nucleus by a straight line that is fitted to the measured shifts of 16 sites. In our tests that line put InSb itself at +0.47 mm/s, and not at zero. How well it ranks similar crystals hasn't been tested.", "Spin–orbit coupling is left out, which can move the gradients at and beside Sb. In our tests it moved some heavy elements' by next to nothing, and Bi's in Bi₂Se₃ by over half.", "Where the asymmetry is near 1, the signs and Vzz's axis say little."], "structure": {"cell": {"a": 10.118, "b": 3.69, "c": 8.374, "beta": 118.66}, "sites": [["Ti", "4i", 0.1465, 0, 0.1845], ["Sb", "4i", 0.1583, 0, 0.5457], ["Sb", "4i", 0.4006, 0, 0.1076]], "relaxed_in": "r²SCAN", "starting_structure": "a calculated one from the Alexandria database"}, "values": {"sites": {"Sb1": {"isomer_shift_mm_per_s": -1.14, "quadrupole_coupling_mm_per_s": 12.64, "Vzz_1e21_V_per_m2": -28.8, "asymmetry": 0.86, "Vzz_axis": "at 43° to its shortest bond (to Ti)"}, "Sb2": {"isomer_shift_mm_per_s": -0.24, "quadrupole_coupling_mm_per_s": 3.74, "Vzz_1e21_V_per_m2": -8.54, "asymmetry": 0.35, "Vzz_axis": "at 48° to its shortest bond (to Ti)"}}, "mean_isomer_shift_mm_per_s": -0.69}, "ground_state": {"method": "r²SCAN", "program": "dft", "energy_above_hull_meV_per_atom": 64, "magnetic_order": "none"}, "notes_on_the_results": {"notes": ["By Löwdin's projections, Sb1's valence shell holds 1.70 s and 3.36 p electrons, of which the p orbital along the axis of Vzz holds 1.32 electrons, and the two across it 1.02 each on average; Sb2's valence shell holds 1.69 s and 3.56 p electrons, of which the p orbital along the axis of Vzz holds 1.24 electrons, and the two across it 1.16 each on average. These counts move charge from anions to cations, so they compare only between sites with like neighbours, and to about 0.03 electron. In our tests such counts followed large changes of a gradient, but not always those of about 10%. In a few test crystals an s electron was worth about −19 mm/s of shift, and a p electron +1.", "The remaining notes are on the crystal's structure and ground state.", "The crystal lies 64 meV per atom above another structure of this formula, a measured one (COD 8100156) in space group I4/mcm."]}, "run_times": {"this_property": ["r²SCAN single point with electric field gradients, 2 runs (6 atoms): 28 s (1,470 k-points) and 51 s (3,072 k-points) on 16 vCPUs (Intel Xeon).", "r²SCAN single point (6 atoms, 756 k-points): 56 s on 4 vCPUs (Intel Xeon).", "Together these used 25 vCPU-minutes."]}}